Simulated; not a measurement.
{"material": "amorphous Ca₀.₉Hf₀.₁O₁.₁ on GaN", "family": "amorphous insulators on GaN and silicon carbide", "design": {"channel": "GaN", "host": "Ca", "guest": "Hf", "share": 0.1, "nitrogen": 0}, "what": "band alignment of amorphous Ca₀.₉Hf₀.₁O₁.₁ on GaN(0001)", "method": "The line-up is the mean of 6 stacks in r²SCAN, and the insulator's edges are the median of 5 vibrating cells in dielectric-dependent PBE0. All were quenched with the learned potential PET-MAD. The channel's edges are HSE06's, with spin–orbit coupling. The code is our DFT code, but for the channel's lattice and spin–orbit shift and the permittivity, which are VASP's. The interfaces are abrupt, with no interlayer. A stack has a gap if r²SCAN gives it over 0.3 eV at its one k-point. The others are averaged in, and the barriers are unsound if they are the majority. VASP is version 6.6.1, in our patched build r9 for the channel, and our patched build r10 for the permittivity. Stacks and cells of the glass are tested by their structures, with limits of our own, and those that fail are left out of the means. A stack fails if no chain of bonds leads through its insulator, if it holds a molecule of N₂, or if it partly crystallised. A cell of the glass fails for either of the last two reasons, and also counts as partly crystallised if neighbouring cations' bond-order vectors q₆ overlap by over 0.5 on average. One with a bond between two anions is also run in r²SCAN on 2×2×2 k-points, and fails unless it has a gap of at least 0.5 eV there. Any that fail several tests are counted under only one. The method's own check against measurements was made without these tests. PET-MAD gives forces in two ways, as the gradient of its energy and by a quicker direct prediction, which needn't agree with it. The glass alone was quenched with the gradient. The stacks, and the glasses in the method's own check against measurements, were quenched with the direct forces. On average, the middles of the stacks' films are 69% as dense as the glass. The optical permittivity is from r²SCAN in VASP.", "check_against_measurements": {"summary": "Barriers for holes were compared with 18 photoemission values from three groups, mostly of simple oxides on GaN. A change of insulator within one group's values was 0.63 eV off, against 1.03 eV for predicting no change, but among the metal oxides alone it was hardly better than predicting no change. Barriers for electrons failed the same check (1.6 eV off, no better than no change), and oxynitrides, the interface's own dipole and the other properties are unchecked.", "properties": {"barrier for holes": {"bar": "missed, with an error in a change of 0.63 eV, where 0.5 was allowed and predicting no change gives 1.03", "least_change_taken_as_resolved": "0.65 eV"}}, "failed": {"barrier for electrons": "an error in a change of 1.63 eV, against a bar of 0.50 and 1.60 for predicting no change"}}, "known_limit": "Against 12 measured cases on GaN and SiC, ten of this method's conduction edges were within about 0.8 eV, as often high as low. MgO's was about 3 eV too low, and that of an oxide of Al and Ti 1.5 eV too high. So a change in the barrier for electrons between insulators was no better than predicting none.", "caveats": ["By our own rule, a cell is partly crystallised if its cations' strongest Bragg peak is over half a perfect crystal's. Glassy ones have 0.15 to 0.4 of it, and some lie between.", "The hybrid's gaps of these glasses can miss those of real films by about 2 eV either way. Silica's is 9.9 eV against a measured 8.9 (Afanas'ev and Stesmans, 2000), and MgO's barriers on GaN are 2.3 eV for holes and 0.1 for electrons, against a measured 1.2 and 2.8 (Supardan and colleagues, 2019)."], "percent_of_stacks_with_a_gap": null, "channel_gap_ev": 3.154, "values": {"electron_barrier_ev": null, "hole_barrier_ev": null, "insulator_gap_ev": 5.349, "density_g_cm3": 3.602, "optical_permittivity": 3.366}, "standard_errors_of_sampling": {"electron_barrier_ev": null, "hole_barrier_ev": null, "insulator_gap_ev": 0.061, "density_g_cm3": 0.018, "optical_permittivity": 0.015}, "tests_of_the_structures": {"stacks": {"calculated": 10, "passed": 6, "partly_crystallised": 3, "split_apart": 1}, "cells_of_the_glass": {"calculated": 6, "passed": 5, "partly_crystallised": 1}}, "definitions": "The barrier for holes is the channel's valence edge less the insulator's, and that for electrons is the insulator's conduction edge less the channel's. By our own rule, the glass's valence edge passes over one filled level for every 20 anions, which in oxides usually puts it 0.2 to 0.7 eV under the highest, and with nitrogen can put it further. Its conduction edge passes over up to as many empty levels that are spread over fewer than ten atoms.", "notes_on_the_results": {"why_null": "Values of percent_of_stacks_with_a_gap, electron_barrier_ev and hole_barrier_ev that aren't known to be sound are left out."}, "run_times": ["r²SCAN and HSE06 on the channel's crystal in our DFT code (4 atoms): 11 s on 16 vCPUs (Intel Xeon).", "melt and quench of the insulator on the channel with PET-MAD, 10 runs (292 atoms): 1,151 to 2,296 s each on 16 vCPUs (AMD EPYC).", "r²SCAN relaxation of the stack in our DFT code, 10 runs (382 atoms): 377 to 1,140 s each on 16 vCPUs (AMD EPYC, Intel Xeon).", "melt, quench and vibrations of the glass with PET-MAD, on its energy's gradient, 6 runs (109 atoms): 3,673 to 3,803 s each on 4 vCPUs (AMD EPYC).", "r²SCAN relaxation of the glass in our DFT code, 6 runs (109 atoms): 80 to 2,000 s each on 16 vCPUs (AMD EPYC, Intel Xeon).", "levels of the glass in our DFT code, once with HSE06 and twice with dielectric-dependent PBE0, 6 runs (109 atoms): 350 to 1,003 s each on 16 vCPUs (AMD EPYC, Intel Xeon)."]}